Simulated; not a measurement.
{"formula": "Li2HgO2", "space_group": "I4/mmm", "property": "Bader charges", "method": {"name": "r²SCAN, with Bader's analysis of the density", "program": "our DFT code", "known_error": "In our tests on over 100 crystals, our DFT code's and VASP's mean charges of an element differed by 0.01 e in the median, and by about 0.3 e at most, in perchlorates, where our DFT code's match a calculation with all the electrons."}, "notes": ["A Bader charge is not an oxidation state: in a salt it's usually smaller, and in an alloy it also counts how the atoms share the space.", "Our own script averages the atoms' charges, and gives any maximum of the density on a bond between two like atoms of a non-metal or metalloid to those atoms.", "The values leave out spin–orbit coupling.", "The remaining notes are on the crystal's structure and ground state.", "The gap in r²SCAN is typically 20 to 30% too narrow, by our tests."], "structure": {"cell": {"a": 3.033, "c": 12.555}, "sites": [["Li", "4e", 0, 0, 0.3116], ["Hg", "2a", 0, 0, 0], ["O", "4e", 0, 0, 0.1579]], "relaxed_in": "r²SCAN", "starting_structure": "a calculated one from the Materials Project"}, "values": {"mean_charges_e": {"Li": 0.9, "Hg": 0.72, "O": -1.26}, "mean_basin_volumes_Å3": {"Li": 3.1, "Hg": 20.9, "O": 15.3}}, "ground_state": {"method": "r²SCAN", "program": "our DFT code", "energy_above_hull_meV_per_atom": 121, "magnetic_order": "none"}, "notes_on_the_results": {"notes": ["The remaining notes are on the crystal's structure and ground state.", "The crystal lies 121 meV per atom above another structure of this formula, one from our own calculations in space group I4/mmm too but with its atoms arranged differently."]}, "run_times": {"this_property": ["Our DFT code, r²SCAN single point with Bader charges (5 atoms, 675 k-points): 3 s on 4 vCPUs (AMD EPYC)."]}}